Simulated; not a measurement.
{"formula": "Sr2FeGeO6", "space_group": "Fm-3m", "property": "magnetic ground state among collinear orders", "method": {"name": "r²SCAN+U (U = 2.5 eV on Fe)", "program": "dft", "known_error": "On oxides and halides with a U in our tests, it told rightly whether a magnet has a net moment or is an antiferromagnet in 158 of 184, missed measured ordered moments by 0.3 μB on average, and gave an order to 10 of 11 that really have none. Its competing phases and elements may have used any of our builds. Put on one zero, their energies agreed within 0.13 meV per atom in nine of ten, but about one magnetic run in fifty ended in another state."}, "notes": ["The moments are spins alone, and a site's is that within a sphere whose radius is about 0.4 of its atom's shortest bond.", "The polarisation is averaged over about 0.1 eV.", "Moments that are too large can reverse the polarisation's sign, as they do in iron."], "caution": "Some of these results are doubtful; see the notes after them.", "values": {"magnetic_order": "ferromagnetic", "kind_of_order_is_decided_in_this_method": true, "net_moment_μB_per_formula_unit": 4.1, "magnetisation_T": 0.42, "site_moments_μB": {"Fe": 3.61}, "spin_polarisation_at_fermi_level_percent": 43, "list_of_orders": [{"order": "parallel spins", "energy_meV_per_magnetic_atom": 0}, {"order": "spins opposed in 1/4 of the Fe–Fe pairs at 5.43 Å", "energy_meV_per_magnetic_atom": 18.1}, {"order": "spins opposed in half of the Fe–Fe pairs at 5.43 Å", "energy_meV_per_magnetic_atom": 40}, {"order": "spins opposed in 2/3 of the Fe–Fe pairs at 5.43 Å", "energy_meV_per_magnetic_atom": 91}]}, "structure": {"cell": {"a": 7.683}, "sites": [["Sr", "8c", 0.25, 0.25, 0.25], ["Fe", "4a", 0, 0, 0], ["Ge", "4b", 0.5, 0.5, 0.5], ["O", "24e", 0.2535, 0, 0]], "relaxed_in": "r²SCAN+U (U = 2.5 eV on Fe)", "starting_structure": "a calculated one from the Alexandria database"}, "ground_state": {"method": "r²SCAN+U", "program": "dft", "energy_above_hull_meV_per_atom": 67}, "notes_on_the_results": {"notes": ["By their coarse meshes of k-points, the list's energies can be several meV off.", "This is the lowest state found from nine collinear starts. The list's distances and energies, per Fe, are from rougher runs with fewer k-points, on the structure relaxed from parallel spins. With the two compared states relaxed and with the full k-points, the best other state of short period (spins opposed in half of the pairs at 5.43 Å) lies 32 meV per Fe higher. An order that turns over less often, as with two layers up and two down, or unevenly, as with one spin in four, lies closer to parallel spins, at +14.8 meV per Fe with the full k-points, but isn't counted as the best other state. The list leaves out the state without moments, which lies at +2492.", "The electrons with a U may settle in several states, and this is the lowest that a search found in this cell.", "The minority spin has a gap of 1.86 eV, with the Fermi level within 0.05 eV of its lower edge.", "The crystal comes out as a metal with its U, which suits insulators: a U favours moments, and an order of charges or orbitals that would open a gap can be missed."]}}